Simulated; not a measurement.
{"property": "binding energies and charge levels of a defect pair", "host": "diamond", "formula": "C", "space_group": "Fd-3m", "defect": "Mg on a site of C next to an interstitial C", "symbol": "Mg_C–C_i", "method": "The defects' values and the gaps are calculated by DFT, and not measured. The main ones are the hybrid HSE06's, with r²SCAN's beside them where those were obtained. The program is the DFT code, a plane-wave PAW code, at 420 eV, with one mean-value k-point in each supercell. In every functional the cell is held at r²SCAN's lattice, and the host's sites and the distances between them are r²SCAN's. At each charge r²SCAN relaxed many starts in the small cell (sites, bonds made or broken, spins and random moves), and the best of those in the main cell. HSE06 then relaxed the best few at the charges that might be stable, with further starts where a carrier might settle on one atom. In the main cell the lowest states' energies add r²SCAN's change from that k-point to a 2×2×2 mesh. Charged cells have Kumagai and Oba's correction (Phys. Rev. B 89, 195205), by our own code, with the static permittivity. Band edges are the perfect crystal's in the same functional, a hybrid's from a coarse mesh plus r²SCAN's change to a fine one, and they aren't shifted to the measured gap. As a check of the size, r²SCAN's lowest structures were relaxed again in the large cell. There is no spin–orbit coupling, dispersion term or vibrational energy. Each run's spin is collinear and fixed. Open shells with no net spin were tried only on dangling bonds in a covalent crystal, or where some moments had turned over by themselves. Holes on separate anions were mostly tried only with parallel spins, so their net spin is undecided.", "known_error": "Against 60 measured levels of pairs, most of them in Si and none a deep one in an oxide, this method's HSE06 missed by 0.09 eV on average and by at most 0.42, so close levels or spins may be in the wrong order, and 14 of the 60 came out metastable or at or beyond a band's edge. Against 18 measured binding energies HSE06 missed by 0.21 eV on average and by at most 0.74, nearly always binding too strongly. Other functionals' values weren't checked against measurements. Levels in wide-gap oxides and nitrides are probably less sure, since they move with the share of exact exchange. The large cell moved about 95% of r²SCAN's levels and bindings by 0.09 eV or less, though it tends to move a layered host's further. Searching 61 defects again, with three times the random moves, found a lower state in HSE06 for 5 of them, by 0.2 to 0.5 eV, and at 7 of 183 stable charges.", "definitions": "The two parts are nearest neighbours of their kinds of site, and an interstitial lies beside its partner or on an atom beside it. A binding energy is the separate parts' energy less the pair's, so it's positive where they attract. At a fixed charge the parts share it in the cheapest way that their counted states allow, which may leave a hole (h⁺) or an electron (e⁻) to the crystal. At a given Fermi level each has its own stable charge, and electrons come and go at that level. A neutral defect is the lowest of its neutral state and its charged ones with their carriers given to the crystal, at the band's edge or self-trapped. Each charge has the lowest sites, shape and spin that were found for it, so a level may join states on unlike sites. Levels are thermodynamic. Stable charges, structures and unlabelled values are HSE06's. A level at or just beyond an edge is of a localised state, and may lie inside the real gap, above all where HSE06's is too narrow. Another functional's values are for the same charges, from its own valence band, and may lie outside its own gap. They're left out where no such state was obtained in it, or its lowest isn't counted. A state isn't counted if a carrier has over 30% of its weight spread on the far half of the atoms, so shallow, hydrogen-like levels are missing, and such a donor or acceptor shows as charged across the gap. Nor is one in which the host breaks down at an extreme charge, by joining its anions with more holes than the parts bring or by further atoms leaving their sites, though most that have a milder charge's shape do count, as do most pairs with v_O at +2. Such states weren't searched in full. A state's energy is its cell's less the perfect cell's, with its electrons exchanged at the valence band's top and no reservoir for its atoms. Its nearest atoms are in Å from its middle. An atom's moment is the spin in its share of the cell, which can be a neighbour's dangling bond's. A small v is a vacancy.", "notes_with_values_in_HSE06_unless_they_name_another_method": ["Some of these results are doubtful; see the notes after them."], "band_gap_eV": {"HSE06": 5.3, "r2SCAN": 4.36}, "binding_energies": {"at_fixed_charge": [{"reaction": "Mg_C(+1) + C_i(+1) → Mg_C–C_i(+2)", "binding_eV": {"HSE06": 7.85, "r2SCAN": 7.48, "r2SCAN_in_the_large_cell": 7.41}}, {"reaction": "Mg_C(+1) + C_i(0) → Mg_C–C_i(+1)", "binding_eV": {"HSE06": 6.64, "r2SCAN": 6.34, "r2SCAN_in_the_large_cell": 6.29}}, {"reaction": "Mg_C(-1) + C_i(0) → Mg_C–C_i(-1)", "binding_eV": {"HSE06": 4.24, "r2SCAN": 3.91, "r2SCAN_in_the_large_cell": 3.89}}, {"reaction": "Mg_C(-2) + C_i(0) → Mg_C–C_i(-2)", "binding_eV": {"HSE06": 2.69, "r2SCAN": 2.45, "r2SCAN_in_the_large_cell": 2.52}}], "by_fermi_level_in_HSE06": [{"fermi_level": "the valence band's top", "reaction": "Mg_C(+1) + C_i(+1) → Mg_C–C_i(+2)", "binding_eV": {"HSE06": 7.85}}, {"fermi_level": "mid-gap", "reaction": "Mg_C(-1) + C_i(0) → Mg_C–C_i(+1) + 2 e⁻", "binding_eV": {"HSE06": 4.76}}, {"fermi_level": "the conduction band's bottom", "reaction": "Mg_C(-2) + C_i(-2) → Mg_C–C_i(-2) + 2 e⁻", "binding_eV": {"HSE06": 1.57}}], "between_neutral_defects_in_HSE06": {"binding_eV": {"HSE06": 4.95}, "with_their_carriers_in_the_crystal": []}}, "stable_charges_in_HSE06": [2, 1, -1, -2], "charge_transition_levels": [{"transition": "(+2/+1)", "above_valence_band_eV": {"HSE06": 2.31, "r2SCAN": 1.72, "r2SCAN_in_the_large_cell": 1.69}, "below_conduction_band_in_HSE06_eV": 3.0}, {"transition": "(+1/-1)", "above_valence_band_eV": {"HSE06": 2.91, "r2SCAN": 2.5, "r2SCAN_in_the_large_cell": 2.49}, "below_conduction_band_in_HSE06_eV": 2.39}, {"transition": "(-1/-2)", "above_valence_band_eV": {"HSE06": 4.48, "r2SCAN": 3.96, "r2SCAN_in_the_large_cell": 3.87}, "below_conduction_band_in_HSE06_eV": 0.83}], "levels_of_metastable_charges_between": [{"transition": "(+1/0)", "above_valence_band_eV": {"HSE06": 3.01, "r2SCAN": 2.54}, "below_conduction_band_in_HSE06_eV": 2.29}, {"transition": "(0/-1)", "above_valence_band_eV": {"HSE06": 2.81, "r2SCAN": 2.46}, "below_conduction_band_in_HSE06_eV": 2.5}], "parts_alone": {"Mg_C": {"stable_charges_in_HSE06": [1, 0, -1, -2], "charge_transition_levels": [{"transition": "(+1/0)", "above_valence_band_eV": {"HSE06": 1.32, "r2SCAN": 0.88, "r2SCAN_in_the_large_cell": 0.88}, "below_conduction_band_in_HSE06_eV": 3.99}, {"transition": "(0/-1)", "above_valence_band_eV": {"HSE06": 2.1, "r2SCAN": 1.68, "r2SCAN_in_the_large_cell": 1.69}, "below_conduction_band_in_HSE06_eV": 3.2}, {"transition": "(-1/-2)", "above_valence_band_eV": {"HSE06": 2.92, "r2SCAN": 2.5, "r2SCAN_in_the_large_cell": 2.5}, "below_conduction_band_in_HSE06_eV": 2.38}]}, "C_i": {"stable_charges_in_HSE06": [1, 0, -1, -2], "charge_transition_levels": [{"transition": "(+1/0)", "above_valence_band_eV": {"HSE06": 1.1, "r2SCAN": 0.59, "r2SCAN_in_the_large_cell": 0.58}, "below_conduction_band_in_HSE06_eV": 4.21}, {"transition": "(0/-1)", "above_valence_band_eV": {"HSE06": 4.23, "r2SCAN": 3.67, "r2SCAN_in_the_large_cell": 3.65}, "below_conduction_band_in_HSE06_eV": 1.08}, {"transition": "(-1/-2)", "above_valence_band_eV": {"HSE06": 5.27, "r2SCAN": 4.73, "r2SCAN_in_the_large_cell": 4.67}, "below_conduction_band_in_HSE06_eV": 0.03}]}}, "states": [{"method": "HSE06, with r²SCAN's change to the finer mesh in its energy", "charge": 2, "stable_for_fermi_levels_eV": [0.0, 2.31], "net_spin_μB": 0, "structure": "One Mg lies between the sites, with 10 C at 1.73 to 1.91 Å.", "energy_eV": {"HSE06": -1911.174}, "of_which_Kumagai_Oba_correction_eV": 1.516, "nearest_atoms": ["Mg 0.00 0.00 0.00", "C -1.00 -1.00 1.00", "C 1.00 1.00 1.00", "C -1.00 1.00 -1.00", "C 1.00 -1.00 -1.00", "C 0.00 -1.91 0.00", "C 0.00 0.00 -1.91", "C 1.91 0.00 0.00", "C 0.00 0.00 1.91", "C -1.91 0.00 0.00", "C 0.00 1.91 0.00"]}, {"method": "HSE06, with r²SCAN's change to the finer mesh in its energy", "charge": 1, "stable_for_fermi_levels_eV": [2.31, 2.91], "net_spin_μB": 1, "structure": "One Mg lies between the sites, with 10 C at 1.72 to 2.06 Å. Of the host's other atoms, these have drawn apart: C–C from 1.54 to 2.27 Å. Its largest moments, in μB, are 0.40 on C and 0.34 on C.", "energy_eV": {"HSE06": -1908.865}, "of_which_Kumagai_Oba_correction_eV": 0.441, "nearest_atoms": ["Mg 0.00 0.00 0.00", "C -1.15 -1.14 0.58", "C 1.07 1.07 0.84", "C -0.94 0.97 -1.18", "C 0.97 -0.94 -1.18", "C 0.21 0.21 1.81", "C -0.04 -1.90 -0.24", "C -1.90 -0.04 -0.24", "C 1.92 0.05 -0.19", "C 0.05 1.93 -0.19", "C 0.02 0.02 -2.06"]}, {"method": "HSE06, with r²SCAN's change to the finer mesh in its energy", "charge": 0, "stable_for_fermi_levels_eV": null, "net_spin_μB": 0, "structure": "One Mg lies between the sites, with 10 C at 1.71 to 2.14 Å. Of the host's other atoms, these have drawn apart: C–C from 1.54 to 2.51 Å.", "energy_eV": {"HSE06": -1905.853}, "of_which_Kumagai_Oba_correction_eV": 0}, {"method": "HSE06, with r²SCAN's change to the finer mesh in its energy", "charge": -1, "stable_for_fermi_levels_eV": [2.91, 4.48], "net_spin_μB": 1, "structure": "One Mg lies 0.33 Å from a 4-fold site of C, with 11 C at 1.89 to 2.58 Å. One C lies 0.71 Å from a 4-fold site of C, with 4 C at 1.33 to 1.51 Å. Those two atoms are 3.41 Å apart. Of the host's other atoms, these have drawn apart: C–C from 1.54 to 2.22 Å and C–C from 1.54 to 2.22 Å. Its largest moments, in μB, are 0.65 on C.", "energy_eV": {"HSE06": -1903.046}, "of_which_Kumagai_Oba_correction_eV": 0.122, "nearest_atoms": ["Mg 1.11 -1.11 0.65", "C -1.11 1.11 -0.65", "C -1.40 1.40 0.62", "C -2.29 0.41 -1.16", "C -0.41 2.29 -1.16", "C -0.07 0.07 -0.35", "C 2.31 -2.31 -0.18", "C 0.27 -2.31 1.86", "C 2.31 -0.27 1.86", "C -0.48 0.48 1.15", "C -1.43 -0.50 -1.99", "C 0.50 1.43 -1.99"], "next_state_found": {"method": "HSE06", "higher_by_eV": {"HSE06": 1.47}, "net_spin_μB": 1, "structure": "One Mg lies between the sites, with 11 C at 1.76 to 2.59 Å. Of the host's other atoms, these have drawn apart: C–C from 1.54 to 2.41 Å and C–C from 1.54 to 2.36 Å. Its largest moments, in μB, are 0.31 on C, 0.16 on C and 0.13 on C."}}, {"method": "HSE06, with r²SCAN's change to the finer mesh in its energy", "charge": -2, "stable_for_fermi_levels_eV": [4.48, 5.3], "net_spin_μB": 0, "structure": "One Mg lies 0.35 Å from a 4-fold site of C, with 11 C at 1.90 to 2.60 Å. One C lies 0.70 Å from a 4-fold site of C, with 4 C at 1.33 to 1.52 Å. Those two atoms are 3.40 Å apart. Of the host's other atoms, these have drawn apart: C–C from 1.54 to 2.24 Å and C–C from 1.54 to 2.23 Å.", "energy_eV": {"HSE06": -1898.57}, "of_which_Kumagai_Oba_correction_eV": 0.891, "nearest_atoms": ["Mg 1.11 -1.11 0.66", "C -1.11 1.11 -0.66", "C -1.38 1.39 0.61", "C -2.26 0.39 -1.18", "C -0.39 2.26 -1.19", "C -0.06 0.06 -0.35", "C 2.33 -0.29 1.86", "C 0.29 -2.33 1.86", "C 2.32 -2.32 -0.18", "C -0.47 0.47 1.14", "C -1.41 -0.51 -2.01", "C 0.51 1.41 -2.01"]}, {"method": "HSE06, with r²SCAN's change to the finer mesh in its energy", "charge": -3, "stable_for_fermi_levels_eV": null, "net_spin_μB": 1, "structure": "One Mg lies on a 4-fold site of C, with 12 C at 1.85 to 2.57 Å. One C lies 0.69 Å from a 4-fold site of C, with 3 C at 1.32 to 1.39 Å and 1 Mg at 2.41 Å. Those two atoms are 2.41 Å apart. Of the host's other atoms, these have drawn apart: C–C from 1.54 to 2.22 Å and C–C from 1.54 to 2.35 Å. Its largest moments, in μB, are 0.64 on C.", "energy_eV": {"HSE06": -1892.299}, "of_which_Kumagai_Oba_correction_eV": 2.316}], "search": {"charges_tried": [-4, -3, -2, -1, 0, 1, 2, 3, 4], "r2SCAN_relaxations_in_the_small_cell": 465, "r2SCAN_relaxations_in_the_main_cell": 27, "HSE06_relaxations": 10}, "host_crystal": {"lattice": "relaxed in r²SCAN", "primitive_cell_Å": ["0.0000 1.7800 -1.7800", "-1.7800 -1.7800 0.0000", "0.0000 1.7800 1.7800"], "atoms_Å": ["C -1.3350 0.4450 -1.3350", "C -0.4450 1.3350 1.3350"], "static_permittivity_in_r2SCAN_xx_yy_zz": [5.8, 5.8, 5.8], "supercells": {"small": {"atoms": 96, "nearest_image_Å": 8.7}, "main": {"atoms": 216, "nearest_image_Å": 10.7, "matrix": [[-3, 0, 3], [-3, 0, -3], [-3, -6, -3]], "k_point": [0.23, -0.23, -0.25]}, "large": {"atoms": 512, "nearest_image_Å": 14.2}}}, "notes_on_the_results": {"notes_with_values_in_HSE06_unless_they_name_another_method": ["Mg_C–C_i(+2) is simply an interstitial Mg, since the C has taken the site back, so its binding is the gain from that exchange.", "Mg_C–C_i(+1) is simply an interstitial Mg, since the C has taken the site back, so its binding is the gain from that exchange.", "Mg_C–C_i(0) is simply an interstitial Mg, since the C has taken the site back, so its binding is the gain from that exchange.", "C_i(0) has another spin within 0.1 eV, so its spin is undecided."]}, "run_times": ["search of many r²SCAN relaxations, four at a time, in the small cell, 14 runs (96 to 97 atoms): 326 to 909 s each on 16 vCPUs (AMD EPYC).", "r²SCAN relaxation, in the main cell, 28 runs: 29 to 138 s each on 8 vCPUs (AMD EPYC).", "HSE06 band edges, in the primitive cell (2 atoms): 8 s on 32 vCPUs (AMD EPYC).", "r²SCAN band edges, in the primitive cell, 2 runs (2 atoms): 6 to 27 s each on 32 vCPUs (AMD EPYC).", "HSE06 relaxation, in the main cell, 11 runs: 4 to 15 s each on one H100.", "r²SCAN single point, in the main cell on 2×2×2 k-points, 16 runs: 32 to 90 s each on 16 vCPUs (AMD EPYC, Intel Xeon).", "r²SCAN single point, in the main cell, 6 runs: 21 to 44 s each on 8 vCPUs (AMD EPYC).", "r²SCAN relaxation, in the large cell: 44 s on 32 vCPUs (AMD EPYC).", "r²SCAN relaxation, in the large cell, 4 runs: 5 to 8 s each on one H100."]}